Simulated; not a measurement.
{"formula": "Ga3AlP4", "space_group": "P-43m", "property": "phonon spectrum", "method": {"name": "harmonic phonons by finite displacements in r²SCAN", "program": "The DFT code for the forces and phonopy 4.13 for the interpolation, with our own scripts for the force constants and sums", "known_error": "In our tests of r²SCAN on insulators without moments, the highest optical frequency at Γ, without any longitudinal shift, was typically 1.3% from the measured one (91 crystals) and the entropy at 298 K 1.2% (62), with nine in ten within about 6 and 4%, but one soft polar mode was 30% too low."}, "notes": ["The force constants are from frozen waves at 10 distinct wavevectors, on a superlattice that is at least 21 Å across.", "The LO–TO splitting is from Born charges and ε∞ found by perturbation theory with r²SCAN.", "The optical frequencies at Γ are without the shift of the longitudinal modes.", "The sums over the modes are given whether or not the crystal survives to each temperature, and leave out anharmonicity and thermal expansion.", "An instability between the calculated wavevectors could be missed, as could a weak one to a uniform strain.", "The Debye temperature is that of a Debye spectrum with the same mean frequency, and can lie far from the usual one, which rests on the sound waves.", "The dispersion's lines are in the reciprocal axes of the conventional cell, and run from Γ up to the wave that doubles the primitive cell. A point with * is interpolated, which is least sure for the lowest branches, and can make a real mode imaginary. At ζ = 0 the longitudinal modes have their shift for that direction.", "The remaining notes are on the crystal's structure and ground state.", "The gap in r²SCAN is typically 20 to 30% too narrow, by our tests."], "values": {"has_imaginary_modes": false, "highest_frequency_cm-1": 465, "optical_frequencies_at_gamma_cm-1": [107, 107, 107, 129, 129, 129, 281, 281, 281, 352, 352, 352, 354, 354, 354, 362, 362, 374, 434, 434, 434], "highest_longitudinal_frequency_at_gamma_cm-1": 457, "frequencies_at_zone_boundary_cm-1": {"R": [82, 82, 82, 85, 85, 102, 102, 102, 232, 270, 270, 270, 351, 351, 352, 352, 352, 365, 365, 365, 378, 434, 434, 434], "X": [92, 92, 104, 104, 126, 142, 162, 162, 165, 215, 250, 250, 324, 333, 350, 350, 354, 354, 384, 386, 387, 425, 425, 465], "M": [96, 99, 109, 109, 134, 139, 139, 163, 194, 230, 231, 231, 340, 343, 343, 348, 349, 350, 385, 385, 385, 424, 424, 459]}, "dispersion_cm-1": {"(ζ, 0, 0)": {"ζ = 0": [0, 0, 0, 107, 107, 107, 129, 129, 129, 281, 281, 282, 352, 352, 352, 353, 353, 362, 362, 372, 374, 434, 434, 457], "ζ = 1/8*": [33, 33, 47, 109, 109, 110, 132, 132, 133, 275, 277, 277, 344, 352, 352, 353, 353, 359, 367, 370, 382, 433, 433, 458], "ζ = 1/4": [61, 61, 91, 111, 111, 117, 143, 143, 143, 256, 267, 267, 334, 346, 352, 352, 353, 353, 373, 379, 387, 429, 429, 461], "ζ = 3/8*": [82, 82, 108, 108, 124, 128, 154, 156, 156, 231, 255, 255, 327, 336, 351, 351, 354, 354, 380, 385, 388, 426, 426, 464], "ζ = 1/2": [92, 92, 104, 104, 126, 142, 162, 162, 165, 215, 250, 250, 324, 333, 350, 350, 354, 354, 384, 386, 387, 425, 425, 465]}, "(ζ, ζ, 0)": {"ζ = 0": [0, 0, 0, 107, 107, 107, 129, 129, 129, 281, 281, 282, 352, 352, 352, 353, 353, 362, 362, 372, 374, 434, 434, 457], "ζ = 1/8*": [35, 47, 71, 109, 112, 114, 130, 135, 142, 269, 271, 273, 343, 347, 352, 353, 353, 356, 370, 373, 384, 432, 433, 457], "ζ = 1/4": [64, 86, 110, 118, 121, 130, 131, 146, 165, 245, 246, 259, 335, 343, 347, 351, 352, 352, 379, 382, 387, 427, 429, 459], "ζ = 3/8*": [87, 107, 113, 116, 120, 135, 146, 160, 183, 226, 232, 245, 335, 342, 347, 349, 349, 351, 384, 385, 386, 424, 426, 459], "ζ = 1/2": [96, 99, 109, 109, 134, 139, 139, 163, 194, 230, 231, 231, 340, 343, 343, 348, 349, 350, 385, 385, 385, 424, 424, 459]}, "(ζ, ζ, ζ)": {"ζ = 0": [0, 0, 0, 107, 107, 107, 129, 129, 129, 281, 281, 282, 352, 352, 352, 353, 353, 362, 362, 372, 374, 434, 434, 457], "ζ = 1/8*": [45, 45, 90, 107, 115, 115, 134, 134, 148, 267, 267, 268, 344, 344, 352, 352, 352, 354, 374, 374, 385, 432, 432, 457], "ζ = 1/4": [72, 72, 102, 116, 116, 138, 138, 150, 188, 238, 248, 248, 341, 341, 350, 350, 351, 351, 381, 381, 384, 429, 429, 455], "ζ = 3/8*": [84, 84, 91, 104, 104, 113, 113, 132, 218, 253, 256, 256, 345, 345, 351, 351, 351, 361, 374, 376, 376, 432, 432, 445], "ζ = 1/2": [82, 82, 82, 85, 85, 102, 102, 102, 232, 270, 270, 270, 351, 351, 352, 352, 352, 365, 365, 365, 378, 434, 434, 434]}}, "density_of_states": {"bin_width_cm-1": 25, "percent_of_modes": [0, 0, 2, 7, 14, 8, 4, 2, 2, 7, 4, 0, 0, 13, 13, 12, 1, 8, 4]}, "mean_frequency_cm-1": 266, "mean_frequency_by_element_cm-1": {"Ga": 179, "Al": 318, "P": 317}, "debye_temperature_of_the_mean_frequency_K": 509, "widest_gap_cm-1": 42, "branch_groups": [{"branches": 12, "range_cm-1": [0, 282], "kinetic_energy_percent": {"Ga": 63, "P": 25, "Al": 12}}, {"branches": 9, "range_cm-1": [324, 388], "kinetic_energy_percent": {"P": 84, "Ga": 16}}, {"branches": 3, "range_cm-1": [424, 465], "kinetic_energy_percent": {"Al": 51, "P": 49}}], "zero_point_energy_meV_per_atom": 49.4, "vibrational_free_energy_meV_per_atom": {"50 K": 49, "100 K": 47, "200 K": 35, "298 K": 14, "600 K": -89, "1000 K": -284}, "vibrational_entropy_J_per_K_mol_atoms": {"50 K": 1.7, "100 K": 6.4, "200 K": 16.3, "298 K": 24.2, "600 K": 40.2, "1000 K": 52.7}, "isochoric_heat_capacity_J_per_K_mol_atoms": {"50 K": 4.0, "100 K": 10.1, "200 K": 18.1, "298 K": 21.4, "600 K": 24.0, "1000 K": 24.6}, "isochoric_specific_heat_at_298_K_J_per_g_K": 0.475, "mean_on_site_force_constant_N_per_m": {"Ga": 169, "Al": 187, "P": 203}, "rms_displacement_along_one_axis_at_298_K_Å": {"Ga": 0.082, "Al": 0.082, "P": 0.077}, "rms_displacement_along_one_axis_at_0_K_Å": {"Ga": 0.042, "Al": 0.05, "P": 0.047}}, "structure": {"cell": {"a": 5.46}, "sites": [["Ga", "3c", 0, 0.5, 0.5], ["Al", "1a", 0, 0, 0], ["P", "4e", 0.25, 0.25, 0.25]], "relaxed_in": "r²SCAN", "starting_structure": "an ordered model of a disordered alloy, made by putting other elements into a structure from the Materials Project or the Crystallography Open Database and relaxing it with the learned potential PET-OMat"}, "ground_state": {"method": "r²SCAN", "program": "dft", "energy_above_hull_meV_per_atom": 3, "magnetic_order": "none"}, "notes_on_the_results": {"notes": ["The zone's boundary is listed only where a wave doubles the cell. The softest mode there has 74% of its kinetic energy on Ga and 26% on P. Ga moves furthest."]}, "run_times": {"this_property": ["r²SCAN single point, 5 runs (8 atoms, 128 k-points): 7 to 15 s each on 4 vCPUs (AMD EPYC), summing to 58 s.", "r²SCAN single point, 45 runs: from 6 s (16 atoms, 4×4×4 k-mesh) to 19 s (32 atoms, 32 k-points) on 16 vCPUs (AMD EPYC), summing to 11 min.", "r²SCAN DFPT permittivity and Born charges with their ground state (8 atoms, 5×5×5 k-mesh, 5×5×5 k-mesh for the density and further k-points of its own for the field's response): 25 s on 4 vCPUs (AMD EPYC).", "phonopy, phonon spectrum and thermal properties from given force constants (8 atoms): 1 s on 4 vCPUs (Intel Xeon).", "phonopy, phonon density of states from given force constants (8 atoms): 2 s on 4 vCPUs (Intel Xeon).", "phonopy, phonon dispersion from given force constants (8 atoms): 1 s on 4 vCPUs (Intel Xeon).", "Together these used 2.9 vCPU-hours."]}}